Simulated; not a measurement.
{"formula": "LaFeGe2", "space_group": "P-1", "property": "plasma frequency and Fermi velocity", "method": {"name": "r²SCAN", "program": "The DFT code and BoltzTraP2 26.3.1", "known_error": "In our tests on 28 metals, its plasma frequencies missed the measured ones by 13% in the median and were mostly too high, most of all in the magnets Fe and FeSn, at 1.7 and 2.6 times the measured."}, "notes": ["BoltzTraP2 interpolated the bands from 7652 irreducible k-points. The sums over the Fermi surface are at 300 K, without spin–orbit coupling. The plasma frequency is Drude's, unscreened. All electrons are taken to have one mean free path λ, which isn't calculated. Correlations that make electrons heavier are left out.", "These are the figures of the magnetic order that is given, and can change much with that order.", "The remaining notes are on the crystal's structure and ground state.", "r²SCAN puts the magnetic metals Cr, Fe and Co too low in energy beside many of their compounds, so one that has been made can seem unstable, most of all where that element is among its competing phases.", "A non-collinear magnetic order, of which none was calculated, may be lower.", "r²SCAN can give a metal moments that are too large, or that the real one lacks, and can choose the wrong order."], "structure": {"cell": {"a": 4.326, "b": 4.471, "c": 8.642, "alpha": 104.27, "beta": 90.05, "gamma": 90.25}, "sites": [["La", "2i", 0.2481, 0.1146, 0.2102], ["Fe", "2i", 0.2233, 0.3611, 0.6244], ["Ge", "2i", 0.2462, 0.4507, 0.909], ["Ge", "2i", 0.2699, 0.7862, 0.5003]], "relaxed_in": "r²SCAN", "starting_structure": "a calculated one from the Alexandria database"}, "values": {"plasma_frequency_eV": 1.97, "rms_fermi_velocity_1e5_m_per_s": 2.77, "resistivity_times_mean_free_path_1e-16_ohm_m2": 38.2, "lowest_plasma_frequency_eV": 1.54, "highest_plasma_frequency_eV": 2.2, "resistivity_times_mean_free_path_along_best_axis_1e-16_ohm_m2": 30.5, "resistivity_times_mean_free_path_along_worst_axis_1e-16_ohm_m2": 59.7}, "ground_state": {"method": "r²SCAN", "program": "dft", "energy_above_hull_meV_per_atom": 45, "magnetic_order": "antiferromagnetic"}, "notes_on_the_results": {"notes": ["The plasma frequency is 2.20 eV at 26° from the normal to the bc plane, 2.10 at 13° from [1−1−1] and 1.54 at 27° from b, with a root mean square of 1.97. On their own k-mesh, these sums have 0.39 states per eV and atom at the Fermi level.", "The resistivity times λ is 30.5 × 10⁻¹⁶ Ω m² at 29° from [111], 34.5 at 17° from [1−1−1] and 59.7 at 26° from [01−1], with a harmonic mean of 38.2.", "The remaining notes are on the crystal's structure and ground state.", "The crystal's relaxation began in space group P2_1/m with 8 atoms in the primitive cell, and didn't keep that symmetry."]}, "run_times": {"this_property": ["r²SCAN single point with band energies, 26 runs (16 atoms, 288 k-points, spin-polarised): from 78 s (bands at 122 k-points) to 2.9 min (bands at 529 k-points) on 16 vCPUs (AMD EPYC), summing to 59 min.", "BoltzTraP2, band interpolation and Boltzmann transport, 4 runs (16 atoms): from 4 s (12 bands, 122 irreducible k-points) to 32 s (14 bands, 2,647 irreducible k-points) on 4 vCPUs (AMD EPYC), summing to 48 s.", "BoltzTraP2, band interpolation and Boltzmann transport (16 atoms, 14 bands, 7,652 irreducible k-points): 3.0 min on 32 vCPUs (AMD EPYC).", "Together these used 17 vCPU-hours."]}}